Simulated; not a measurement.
{"formula": "La3Ir2Pd2Ge4", "space_group": "Immm", "property": "optical response and colour of a metal", "method": {"name": "r²SCAN", "program": "dft", "known_error": "In our tests on 21 metals, its reflectance near 633 nm missed the measured one by 4 percentage points in the median, but by 19 to 28 in copper, TiN and AuAl₂, and in an earlier test by 38 in VN."}, "notes": ["The spectrum is that of independent particles, without local fields or spin–orbit coupling. The free electrons' damping isn't calculated, but taken as 0.1 eV. The transitions between bands are smeared by 0.1 eV, and their lifetimes, which would smooth peaks and dips, are left out.", "A reflectance is a flat surface's at normal incidence, and the colour is that of its mirror reflection in daylight. They and ε are means over polarisations. The film is free-standing and has that mean ε, and the sunlight is AM1.5G. The sphere is far smaller than the wavelength, and a value for a range is a mean over photon energy. The dip is the lowest clear local minimum from 390 to 750 nm, and its place is only rough.", "r²SCAN misplaces the f levels of La, so the transitions from or to them are unreliable.", "The lowest plasmon is taken as the first energy at which ε₁ rises through zero with an ε₂ under 2, or under 5 if that zero is sharp. The strongest peak of energy loss can lie far higher. Over 8 eV ε₁ often grazes zero, so the plasmon can be many eV wide, and another zero could have counted. Its energy hasn't been tested against measurement."], "structure": {"cell": {"a": 4.172, "b": 4.32, "c": 25.471}, "sites": [["La", "2a", 0, 0, 0], ["La", "4j", 0.5, 0, 0.3521], ["Ir", "4i", 0, 0, 0.25], ["Pd", "4j", 0.5, 0, 0.0995], ["Ge", "4i", 0, 0, 0.4507], ["Ge", "4j", 0.5, 0, 0.1982]], "relaxed_in": "r²SCAN", "starting_structure": "a calculated one from the Open Quantum Materials Database"}, "values": {"unscreened_plasma_energy_of_free_electrons_eV": 2.78, "least_unscreened_plasma_energy_over_polarisations_eV": 2.29, "polarisation_of_plasmon_and_onset": "along a", "lowest_plasmon_eV": 13.12, "interband_onset_eV": null, "reflectance_percent": {"450 nm": 41, "550 nm": 39, "633 nm": 45, "650 nm": 46}, "permittivity_at_633_nm": {"ε1": 3.6, "ε2": 14}, "dip_in_reflectance": {"wavelength_nm": 550, "reflectance_percent": 39}, "interband_ε2": {"0.5 eV": 36, "0.75 eV": 32, "1 eV": 32, "1.25 eV": 17, "1.5 eV": 16, "2 eV": 13, "3 eV": 11, "5 eV": 8.8}, "colour_CIELAB": {"L*": 70, "a*": 3, "b*": 0, "C*": 3}, "sunlight_absorbed_by_an_opaque_piece_percent": 51, "daylight_through_a_10_nm_film_percent": 35, "width_of_hyperbolic_range_eV": 0.0, "absorption_of_a_small_sphere_in_water_um2_per_um3": {"400 to 700 nm": 15, "700 to 1350 nm": 6.2}, "mean_interband_ε2_from_800_to_2500_nm": 26}, "ground_state": {"method": "r²SCAN", "program": "dft", "energy_above_hull_meV_per_atom": 0, "magnetic_order": "none"}, "notes_on_the_results": {"notes": ["The free electrons' plasma energy is 2.78 eV (3.3 along a, 2.3 along b and 2.6 along c). The plasmon is given for light polarised along a, where the crystal conducts best. That polarisation's ε₁ first rises through zero at 0.77 eV, but with an ε₂ of 18 that is too damped to count as a plasmon. The lowest zero that is sharp, or has little loss, is the plasmon at 13.12 eV.", "For light polarised along a, the ε₂ of the transitions between bands is already over 1 at 0.3 eV, the lowest energy that is looked at, so no onset is given. A clear window, in which it stays under 1 just above the plasmon, is looked for only where the plasmon lies under 5 eV.", "At 633 nm, by axis, ε is 8.1 + 15i along a, 3.9 + 18i along b and −1.4 + 9.0i along c. Depending on the polarisation, it reflects 44% along a, 48% along b and 44% along c, a contrast of 5 points by the unrounded values.", "The absorption of a small sphere of it in water has no strong, clear peak between 0.5 and 5 eV, but rises to 50 μm² per μm³ by 5 eV. The sphere's plasmon needs ε₁ near −3.5 and a small ε₂.", "From 0.88 eV to 2.04 eV, ε₁ is negative for one polarisation and positive for another, and that is the widest of several such stretches. But to count as hyperbolic it has to be larger in size than ε₂ in both, and no such range is 0.05 eV wide. Within that stretch it comes nearest at 1.33 eV, where ε is 7.6 + 11i along a, 10 + 21i along b and −13 + 19i along c."]}, "run_times": {"this_property": ["r²SCAN single point with independent-particle optics (11 atoms, 288 k-points, 204 bands, k·p interpolation between the k-points): 5.7 min on 4 vCPUs (AMD EPYC)."]}}